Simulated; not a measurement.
{"material": "ZnSe/Si₀.₀₃₁₂₅Ge₀.₉₀₆₂₅Sn₀.₀₆₂₅ on Ge(110)", "family": "junctions between semiconductors of different families", "design": {"substrate": "Ge", "face": "110", "first": "ZnSe", "second": "Si0.03125Ge0.90625Sn0.0625"}, "junction": "ZnSe/Si₀.₀₃₁₂₅Ge₀.₉₀₆₂₅Sn₀.₀₆₂₅ on Ge(110)", "substrate": "Ge", "face": "110", "method": "VASP. Each layer is strained to the substrate's lattice and relaxed in r²SCAN+rVV10. Its band edges are HSE06's, plus the shift that spin–orbit coupling gives the valence edge in r²SCAN. A superlattice of the two, relaxed in r²SCAN, lines them up. An alloy's conduction edge is the centre of its lowest unfolded valley. Its valence edge comes from the centre of its cell's three top levels, split again by the standard three-band formula, with its parents' calculated splitting under this strain and the cell's own strength of spin–orbit coupling.", "check_against_measurements": {"summary": "Against 14 measured junctions between families, the barrier for holes missed by 0.38 eV on average and by up to 0.75. Ten have germanium or its tin alloy as one side, six of them from one laboratory, and all ten steps came out too large in size. Only two join a III–V to a II–VI, and both came out about 0.2 eV too small. The other two, with silicon and copper chloride, came out 0.6 eV too small, and silicon-rich layers were left out of these rules after that was seen. Ten were measured on (001), where the offset depends on the interface's make-up, and all were calculated on (110). Barriers for electrons missed by 0.34 on average, their changes were no better than predicting none, and the gaps weren't scored.", "properties": {"barrier for holes": {"bar": "missed, with values 0.38 eV off on average against a bar of 0.34, though its error in a change is 0.17 where predicting no change has 0.49", "least_change_taken_as_resolved": "0.65 eV"}}, "failed": {"barrier for electrons": "an error in a change of 0.34 eV, against a bar of 0.17 and 0.33 for predicting no change"}}, "limits": "The atoms are at rest and the interfaces abrupt. Each layer is taken as coherent and uniform, whether or not it could be grown so. This method's gaps are mostly too small, by up to about 0.3 eV in cubic III–V compounds, 0.5 in cubic II–VI ones and 0.9 in ZnO, so it can close a narrow gap that is really open. Real interfaces between families mix and dope each other, which is left out. Against the centre of the top levels in cells of 256 atoms, in r²SCAN without spin–orbit coupling, an alloy's valence edge was mostly within 0.04 eV, but up to 0.12 too low in alloys of very unlike anions, whose highest, partly localised level lay up to 0.18 above it. The small cell also mixes the valleys, so the conduction edge can lie 0.3 eV above the cell's lowest level, and is then uncertain by about 0.1.", "definition": "A barrier is the step in energy that a carrier meets in passing from the first layer into the second, as the mean of the superlattice's two interfaces. For electrons it is the second layer's conduction edge less the first's, and for holes the first layer's valence edge less the second's.", "barriers_eV": {"HSE06": {"electrons": -0.133, "holes": -1.675}, "HSE06 with spin–orbit coupling": {"electrons": -0.133, "holes": -1.649}}, "alignment_as_calculated": "of type I, with both carriers in the second layer, though its smaller barrier is near enough to zero for the method's error to change the type", "first_layer": {"material": "ZnSe", "cell": "four atoms", "unstrained_a_by_Vegards_law_A": 5.647, "mean_strain_in_plane_percent": 0.05, "strain_along_growth_axis_percent": -0.03, "mean_tensile_stress_in_plane_GPa": 0.1, "mean_bond_lengths_A": {"Zn–Se": 2.446}, "band_gap_eV": {"HSE06": 2.442, "HSE06 with spin–orbit coupling": 2.319}, "HSE06_valleys_above_conduction_edge_eV": {"Γ": [0.0], "L": [1.22, 1.22, 1.22, 1.22], "X": [1.38, 1.38, 1.39], "Δ": [1.51, 1.51, 1.51]}, "r2SCAN_splitting_of_top_two_valence_bands_eV": 0.002, "structure_before_relaxing": {"cell_A": [[3.995, 0.0, 0.0], [0.0, 5.65, 0.0], [0.0, 0.0, 3.992]], "symbols": ["Zn", "Se", "Zn", "Se"], "positions_A": [[0.0, 0.0, 0.998], [0.0, 1.412, 2.994], [1.998, 2.825, 2.994], [1.998, 4.238, 0.998]]}, "structure_after_relaxing": {"cell_A": [[3.995, 0.0, 0.0], [0.0, 5.65, 0.0], [0.0, 0.0, 3.992]], "symbols": ["Zn", "Se", "Zn", "Se"], "positions_A": [[0.0, 0.0, 0.998], [0.0, 1.412, 2.994], [1.998, 2.825, 2.994], [1.998, 4.238, 0.998]]}}, "second_layer": {"material": "Si0.03125Ge0.90625Sn0.0625", "cell": "one special quasirandom structure of 32 atoms", "unstrained_a_by_Vegards_law_A": 5.699, "mean_strain_in_plane_percent": -0.86, "strain_along_growth_axis_percent": 0.48, "mean_tensile_stress_in_plane_GPa": -1.6, "mean_bond_lengths_A": {"Ge–Ge": 2.445, "Ge–Sn": 2.568, "Si–Ge": 2.41}, "band_gap_eV": {"HSE06": 0.634, "HSE06 with spin–orbit coupling": 0.537}, "HSE06_valleys_above_conduction_edge_eV": {"L": [0.14, 0.15, 0.0, 0.0], "Γ": [0.11], "Δ": [0.32, 0.32, 0.21], "X": [0.46, 0.41, 0.31]}, "splitting_of_top_two_valence_bands_from_its_parents_under_this_strain_eV": 0.068, "small_cells_own_highest_level_above_the_valence_edge_eV": 0.001, "structure_before_relaxing": {"cell_A": [[7.99, 0.0, 0.0], [0.0, 11.3, 0.0], [0.0, 0.0, 8.101]], "symbols": ["Ge", "Si", "Ge", "Ge", "Ge", "Ge", "Ge", "Ge", "Ge", "Ge", "Ge", "Ge", "Ge", "Ge", "Sn", "Ge", "Ge", "Ge", "Ge", "Ge", "Sn", "Ge", "Ge", "Ge", "Ge", "Ge", "Ge", "Ge", "Ge", "Ge", "Ge", "Ge"], "positions_A": [[0.0, 0.0, 1.013], [0.0, 1.412, 3.038], [1.998, 2.825, 3.038], [1.998, 4.238, 1.013], [0.0, 0.0, 5.063], [0.0, 1.412, 7.089], [1.998, 2.825, 7.089], [1.998, 4.238, 5.063], [0.0, 5.65, 1.013], [0.0, 7.062, 3.038], [1.998, 8.475, 3.038], [1.998, 9.888, 1.013], [0.0, 5.65, 5.063], [0.0, 7.062, 7.089], [1.998, 8.475, 7.089], [1.998, 9.888, 5.063], [3.995, 0.0, 1.013], [3.995, 1.412, 3.038], [5.993, 2.825, 3.038], [5.993, 4.238, 1.013], [3.995, 0.0, 5.063], [3.995, 1.412, 7.089], [5.993, 2.825, 7.089], [5.993, 4.238, 5.063], [3.995, 5.65, 1.013], [3.995, 7.062, 3.038], [5.993, 8.475, 3.038], [5.993, 9.888, 1.013], [3.995, 5.65, 5.063], [3.995, 7.062, 7.089], [5.993, 8.475, 7.089], [5.993, 9.888, 5.063]]}, "structure_after_relaxing": {"cell_A": [[7.99, 0.0, 0.0], [0.0, 11.3, 0.0], [0.0, 0.0, 8.098]], "symbols": ["Ge", "Si", "Ge", "Ge", "Ge", "Ge", "Ge", "Ge", "Ge", "Ge", "Ge", "Ge", "Ge", "Ge", "Sn", "Ge", "Ge", "Ge", "Ge", "Ge", "Sn", "Ge", "Ge", "Ge", "Ge", "Ge", "Ge", "Ge", "Ge", "Ge", "Ge", "Ge"], "positions_A": [[-0.016, 0.053, 1.056], [-0.019, 1.431, 3.034], [1.956, 2.831, 3.021], [1.977, 4.249, 1.017], [-0.025, 0.045, 5.015], [-0.002, 1.406, 7.086], [1.98, 2.853, 7.103], [1.995, 4.225, 5.057], [-0.016, 5.632, 1.026], [-0.001, 7.036, 3.018], [1.982, 8.461, 3.014], [1.994, 9.972, 1.103], [-0.015, 5.629, 5.044], [-0.078, 6.957, 7.098], [1.982, 8.473, 7.099], [1.898, 9.889, 4.96], [4.014, 0.034, 1.034], [4.01, 1.506, 2.955], [6.034, 2.832, 3.021], [6.013, 4.226, 1.033], [4.009, 0.026, 5.051], [3.993, 1.483, 7.177], [6.007, 2.851, 7.103], [5.997, 4.204, 5.042], [4.011, 5.626, 1.03], [3.998, 7.058, 3.036], [6.01, 8.456, 3.024], [6.001, 9.888, 1.019], [4.012, 5.625, 5.042], [4.082, 6.983, 7.084], [6.019, 8.452, 7.103], [6.08, 9.806, 5.06]]}}, "superlattice_before_relaxing": {"cell_A": [[7.99, 0.0, 0.0], [0.0, 11.3, 0.0], [0.0, 0.0, 32.163]], "symbols": ["Zn", "Se", "Zn", "Se", "Zn", "Se", "Zn", "Se", "Zn", "Se", "Zn", "Se", "Zn", "Se", "Zn", "Se", "Zn", "Se", "Zn", "Se", "Zn", "Se", "Zn", "Se", "Zn", "Se", "Zn", "Se", "Zn", "Se", "Zn", "Se", "Zn", "Se", "Zn", "Se", "Zn", "Se", "Zn", "Se", "Zn", "Se", "Zn", "Se", "Zn", "Se", "Zn", "Se", "Zn", "Se", "Zn", "Se", "Zn", "Se", "Zn", "Se", "Zn", "Se", "Zn", "Se", "Zn", "Se", "Zn", "Se", "Ge", "Si", "Ge", "Ge", "Ge", "Ge", "Ge", "Ge", "Ge", "Ge", "Ge", "Ge", "Ge", "Ge", "Sn", "Ge", "Ge", "Ge", "Ge", "Ge", "Sn", "Ge", "Ge", "Ge", "Ge", "Ge", "Ge", "Ge", "Ge", "Ge", "Ge", "Ge", "Ge", "Si", "Ge", "Ge", "Ge", "Ge", "Ge", "Ge", "Ge", "Ge", "Ge", "Ge", "Ge", "Ge", "Sn", "Ge", "Ge", "Ge", "Ge", "Ge", "Sn", "Ge", "Ge", "Ge", "Ge", "Ge", "Ge", "Ge", "Ge", "Ge", "Ge", "Ge"], "positions_A": [[7.99, 0.0, 0.998], [7.99, 1.412, 2.994], [1.998, 2.825, 2.994], [1.998, 4.238, 0.998], [7.99, 0.0, 4.99], [7.99, 1.412, 6.986], [1.998, 2.825, 6.986], [1.998, 4.238, 4.99], [7.99, 0.0, 8.981], [7.99, 1.412, 10.977], [1.998, 2.825, 10.977], [1.998, 4.238, 8.981], [7.99, 0.0, 12.973], [7.99, 1.412, 14.969], [1.998, 2.825, 14.969], [1.998, 4.238, 12.973], [7.99, 5.65, 0.998], [7.99, 7.062, 2.994], [1.998, 8.475, 2.994], [1.998, 9.888, 0.998], [7.99, 5.65, 4.99], [7.99, 7.062, 6.986], [1.998, 8.475, 6.986], [1.998, 9.888, 4.99], [7.99, 5.65, 8.981], [7.99, 7.062, 10.977], [1.998, 8.475, 10.977], [1.998, 9.888, 8.981], [7.99, 5.65, 12.973], [7.99, 7.062, 14.969], [1.998, 8.475, 14.969], [1.998, 9.888, 12.973], [3.995, 0.0, 0.998], [3.995, 1.412, 2.994], [5.993, 2.825, 2.994], [5.993, 4.238, 0.998], [3.995, 0.0, 4.99], [3.995, 1.412, 6.986], [5.993, 2.825, 6.986], [5.993, 4.238, 4.99], [3.995, 0.0, 8.981], [3.995, 1.412, 10.977], [5.993, 2.825, 10.977], [5.993, 4.238, 8.981], [3.995, 0.0, 12.973], [3.995, 1.412, 14.969], [5.993, 2.825, 14.969], [5.993, 4.238, 12.973], [3.995, 5.65, 0.998], [3.995, 7.062, 2.994], [5.993, 8.475, 2.994], [5.993, 9.888, 0.998], [3.995, 5.65, 4.99], [3.995, 7.062, 6.986], [5.993, 8.475, 6.986], [5.993, 9.888, 4.99], [3.995, 5.65, 8.981], [3.995, 7.062, 10.977], [5.993, 8.475, 10.977], [5.993, 9.888, 8.981], [3.995, 5.65, 12.973], [3.995, 7.062, 14.969], [5.993, 8.475, 14.969], [5.993, 9.888, 12.973], [7.974, 0.053, 17.023], [7.972, 1.431, 19.002], [1.956, 2.831, 18.988], [1.977, 4.249, 16.984], [7.965, 0.045, 20.982], [7.989, 1.406, 23.053], [1.98, 2.853, 23.07], [1.995, 4.225, 21.025], [7.975, 5.632, 16.993], [7.989, 7.036, 18.985], [1.982, 8.461, 18.981], [1.994, 9.972, 17.07], [7.976, 5.629, 21.011], [7.912, 6.957, 23.065], [1.982, 8.473, 23.066], [1.898, 9.889, 20.928], [4.014, 0.034, 17.001], [4.01, 1.506, 18.922], [6.034, 2.832, 18.988], [6.013, 4.226, 17.0], [4.009, 0.026, 21.018], [3.993, 1.483, 23.144], [6.007, 2.851, 23.07], [5.997, 4.204, 21.009], [4.011, 5.626, 16.997], [3.998, 7.058, 19.003], [6.01, 8.456, 18.991], [6.001, 9.888, 16.986], [4.012, 5.625, 21.009], [4.082, 6.983, 23.051], [6.019, 8.452, 23.07], [6.08, 9.806, 21.027], [7.974, 0.053, 25.121], [7.972, 1.431, 27.099], [1.956, 2.831, 27.086], [1.977, 4.249, 25.082], [7.965, 0.045, 29.08], [7.989, 1.406, 31.151], [1.98, 2.853, 31.168], [1.995, 4.225, 29.122], [7.975, 5.632, 25.091], [7.989, 7.036, 27.083], [1.982, 8.461, 27.079], [1.994, 9.972, 25.168], [7.976, 5.629, 29.109], [7.912, 6.957, 31.163], [1.982, 8.473, 31.164], [1.898, 9.889, 29.025], [4.014, 0.034, 25.099], [4.01, 1.506, 27.02], [6.034, 2.832, 27.086], [6.013, 4.226, 25.098], [4.009, 0.026, 29.116], [3.993, 1.483, 31.242], [6.007, 2.851, 31.168], [5.997, 4.204, 29.107], [4.011, 5.626, 25.095], [3.998, 7.058, 27.101], [6.01, 8.456, 27.089], [6.001, 9.888, 25.084], [4.012, 5.625, 29.107], [4.082, 6.983, 31.149], [6.019, 8.452, 31.168], [6.08, 9.806, 29.125]]}, "superlattice_after_relaxing": {"cell_A": [[7.99, 0.0, 0.0], [0.0, 11.3, 0.0], [0.0, 0.0, 32.163]], "symbols": ["Zn", "Se", "Zn", "Se", "Zn", "Se", "Zn", "Se", "Zn", "Se", "Zn", "Se", "Zn", "Se", "Zn", "Se", "Zn", "Se", "Zn", "Se", "Zn", "Se", "Zn", "Se", "Zn", "Se", "Zn", "Se", "Zn", "Se", "Zn", "Se", "Zn", "Se", "Zn", "Se", "Zn", "Se", "Zn", "Se", "Zn", "Se", "Zn", "Se", "Zn", "Se", "Zn", "Se", "Zn", "Se", "Zn", "Se", "Zn", "Se", "Zn", "Se", "Zn", "Se", "Zn", "Se", "Zn", "Se", "Zn", "Se", "Ge", "Si", "Ge", "Ge", "Ge", "Ge", "Ge", "Ge", "Ge", "Ge", "Ge", "Ge", "Ge", "Ge", "Sn", "Ge", "Ge", "Ge", "Ge", "Ge", "Sn", "Ge", "Ge", "Ge", "Ge", "Ge", "Ge", "Ge", "Ge", "Ge", "Ge", "Ge", "Ge", "Si", "Ge", "Ge", "Ge", "Ge", "Ge", "Ge", "Ge", "Ge", "Ge", "Ge", "Ge", "Ge", "Sn", "Ge", "Ge", "Ge", "Ge", "Ge", "Sn", "Ge", "Ge", "Ge", "Ge", "Ge", "Ge", "Ge", "Ge", "Ge", "Ge", "Ge"], "positions_A": [[7.976, -0.003, 0.919], [7.993, 1.262, 3.032], [2.004, 2.659, 3.006], [1.996, 4.149, 1.026], [7.994, -0.145, 5.023], [7.991, 1.278, 7.008], [1.998, 2.69, 6.981], [2.001, 4.104, 4.986], [7.987, -0.134, 9.005], [7.986, 1.274, 11.009], [1.992, 2.687, 10.968], [1.996, 4.1, 8.978], [7.981, -0.159, 12.999], [7.982, 1.322, 14.988], [2.0, 2.797, 15.051], [1.993, 4.093, 12.959], [7.966, 5.576, 0.995], [7.997, 6.928, 3.038], [2.009, 8.321, 3.052], [2.003, 9.869, 1.141], [7.997, 5.518, 5.025], [7.992, 6.926, 7.015], [1.999, 8.331, 7.014], [2.001, 9.746, 5.031], [7.988, 5.508, 9.0], [7.987, 6.921, 10.994], [1.993, 8.329, 10.962], [1.997, 9.758, 8.989], [7.986, 5.494, 12.98], [7.986, 6.994, 14.947], [1.993, 8.469, 15.03], [1.991, 9.744, 12.937], [4.02, -0.002, 0.994], [4.004, 1.267, 3.089], [5.999, 2.65, 3.042], [6.002, 4.099, 1.057], [3.999, -0.152, 5.055], [3.999, 1.284, 7.021], [5.997, 2.692, 6.986], [5.999, 4.112, 4.999], [3.997, -0.137, 9.002], [3.993, 1.281, 10.99], [5.992, 2.687, 10.966], [5.993, 4.101, 8.98], [3.992, -0.167, 12.955], [3.991, 1.309, 14.927], [5.977, 2.8, 15.039], [5.988, 4.096, 12.951], [4.027, 5.594, 0.936], [4.0, 6.912, 3.018], [5.994, 8.32, 2.987], [5.998, 9.777, 0.979], [3.998, 5.516, 5.019], [3.998, 6.926, 7.012], [5.996, 8.336, 6.982], [5.997, 9.743, 4.982], [3.995, 5.509, 9.003], [3.992, 6.922, 11.003], [5.991, 8.332, 10.966], [5.993, 9.75, 8.977], [3.99, 5.497, 12.996], [3.988, 6.977, 14.985], [5.985, 8.47, 15.069], [5.988, 9.735, 12.957], [7.99, 0.046, 17.133], [7.978, 1.59, 18.99], [1.945, 3.001, 19.001], [1.982, 4.286, 16.925], [7.962, 0.195, 20.966], [7.99, 1.557, 23.032], [1.982, 2.999, 23.072], [1.993, 4.372, 21.038], [7.987, 5.682, 17.054], [7.986, 7.189, 18.978], [1.973, 8.618, 18.96], [1.986, 9.939, 16.911], [7.969, 5.764, 20.994], [7.911, 7.106, 23.04], [1.984, 8.623, 23.049], [1.896, 10.043, 20.908], [3.986, 0.037, 17.064], [3.997, 1.677, 18.859], [6.037, 3.001, 18.956], [5.997, 4.302, 16.901], [4.011, 0.178, 20.962], [3.993, 1.625, 23.107], [6.007, 2.996, 23.066], [5.994, 4.332, 21.003], [3.987, 5.675, 17.111], [3.992, 7.228, 19.017], [6.01, 8.615, 19.011], [5.995, 9.944, 16.958], [4.014, 5.763, 20.998], [4.084, 7.132, 23.029], [6.018, 8.602, 23.074], [6.081, 9.954, 21.04], [7.976, 0.199, 25.089], [7.975, 1.58, 27.056], [1.959, 2.973, 27.075], [1.98, 4.398, 25.078], [7.968, 0.216, 29.033], [7.992, 1.442, 31.163], [1.99, 2.872, 31.045], [1.997, 4.389, 29.099], [7.978, 5.784, 25.067], [7.994, 7.19, 27.057], [1.986, 8.617, 27.083], [1.995, 10.118, 25.159], [7.983, 5.797, 29.084], [7.904, 6.958, 31.229], [1.976, 8.47, 31.066], [1.899, 10.059, 29.037], [4.014, 0.18, 25.069], [4.012, 1.645, 26.997], [6.035, 2.977, 27.077], [6.013, 4.378, 25.089], [4.012, 0.198, 29.12], [3.998, 1.536, 31.329], [6.004, 2.87, 31.046], [6.0, 4.376, 29.086], [4.011, 5.777, 25.067], [3.997, 7.208, 27.065], [6.009, 8.604, 27.077], [6.003, 10.038, 25.079], [4.01, 5.791, 29.068], [4.094, 7.015, 31.178], [6.03, 8.454, 31.018], [6.085, 9.978, 29.1]]}, "run_times": ["r²SCAN+rVV10 relaxation of a strained layer in VASP, 2 runs (4 to 32 atoms): 89 to 2,314 s each on 16 vCPUs (AMD EPYC).", "r²SCAN and HSE06 levels of a strained layer in VASP, 2 runs (4 to 32 atoms): 162 to 3,304 s each on 16 vCPUs (AMD EPYC, Intel Xeon).", "r²SCAN levels of a strained layer, without and with spin–orbit coupling, in VASP, 2 runs (4 to 32 atoms): 37 to 758 s each on 16 vCPUs (AMD EPYC, Intel Xeon).", "r²SCAN relaxation of the superlattice in VASP (128 atoms): 3,380 s on 60 vCPUs (AMD EPYC)."]}